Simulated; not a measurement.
{"formula": "LiNpS2", "space_group": "I4_1/amd", "property": "orbital make-up of the electronic states", "method": {"name": "r²SCAN, with Löwdin's projections of the states", "program": "our DFT code", "known_error": "In our tests on 61 crystals, our DFT code and VASP agreed within 0.05 eV on a centre and 1 point on a share nine times in ten, but another choice of orbitals often changes a share by 10 to 60% of itself, and typically moves a centre by 0.1 eV, or by 0.3 for an early metal's d and 0.7 for a metal's p."}, "notes": ["Our DFT code projects the states on free atoms' orbitals, made orthogonal by Löwdin's method, and our own script averages over energy, so counts and shares are approximate.", "A shell's centre is the mean energy of the middle 80% of its filled states, over all its element's atoms, and its marks are the means around their 10% and 90% points. Its count includes its share of the bonds, so a formally empty shell has one too.", "Energies are from the valence-band top, and states are counted down to −12 eV, or −17 for Np 6d and S 3p. A shell may have gaps between its marks, so its centre is a mean and needn't be a level. Weight in a distant band can pull a mark far out, and the centre too.", "In reality the 5f states of Np are much changed by spin–orbit coupling and by correlation, which are left out, so their figures are only a rough guide.", "The shares of the highest filled and the lowest empty state are means over any states that are degenerate with them. Those within 0.3 eV can differ, since a flatter band nearby can outweigh that state.", "The rest of the states lies in shells that aren't named, such as most elements' outer s, or in no orbital, as between the atoms. Most metals' empty p shells aren't projected on, so their neighbours' counts and shares take in part of that weight.", "The d shell of Np is wide enough to take in part of the neighbours' states, so its weight in the filled states can be too high.", "The remaining notes are on the crystal's structure and ground state.", "A partly filled 5f shell has several states in r²SCAN, and a calculation can end in one that is up to 0.1 eV per atom above the lowest, with another gap and another ranking of the magnetic orders.", "The ground state's moments on neptunium are the spins alone, without the orbital moments that spin–orbit coupling brings. The real moments on neptunium, and their order, may be quite different, or they may vanish.", "r²SCAN puts the filled 5f levels of neptunium too high and the empty ones too low, so the real gap may be much wider than r²SCAN's.", "With spin–orbit coupling a gap in r²SCAN is usually too narrow, so it needn't be nearer the real one than the gap without.", "r²SCAN can choose the wrong magnetic order, or give one to a crystal that really has none."], "caution": "The crystal's structure or ground state is in some doubt; see the notes after the results.", "structure": {"origin_choice": 2, "cell": {"a": 5.575, "c": 11.41}, "sites": [["Li", "4a", 0, 0.75, 0.125], ["Np", "4b", 0, 0.25, 0.375], ["S", "8e", 0, 0.25, 0.1292]], "relaxed_in": "r²SCAN", "starting_structure": "a calculated one from the Alexandria database"}, "values": {"filled_shells": {"Np 6d": {"electrons_per_atom": 2.0, "centre_eV": null, "lower_mark_eV": null, "upper_mark_eV": -2.3}, "Np 5f": {"electrons_per_atom": 4.2, "centre_eV": -0.81, "lower_mark_eV": -2.4, "upper_mark_eV": -0.4}, "S 3p": {"electrons_per_atom": 4.7, "centre_eV": -3.55, "lower_mark_eV": -4.7, "upper_mark_eV": -2.6}}, "shares_within_0.3_eV_of_the_valence_band_top_percent": {"Np 5f": 79, "S 3p": 15, "Np 6d": 4, "the rest": 1}, "shares_within_0.3_eV_of_the_conduction_band_bottom_percent": {"Np 6d": 56, "Np 5f": 31, "S 3p": 10, "the rest": 3}, "shares_of_the_highest_filled_state_percent": {"Np 5f": 79, "S 3p": 20, "the rest": 1}, "shares_of_the_lowest_empty_state_percent": {"Np 6d": 47, "Np 5f": 35, "S 3p": 16, "the rest": 3}, "other_spins_edge_below_the_valence_band_top_eV": 2.17, "other_spins_edge_above_the_conduction_band_bottom_eV": 0.51, "top_and_bottom_have_opposite_spins": false}, "ground_state": {"method": "r²SCAN", "program": "our DFT code", "energy_above_hull_meV_per_atom": 36, "magnetic_order": "ferromagnetic", "kind_of_order_is_decided_in_this_method": false}, "notes_on_the_results": {"notes": ["Part of Np 6d lies far down, among the s bands, which pull its lower mark down to −13.2 eV, and can pull its centre too, which comes out at −5.19 eV, so neither is given as a value.", "The remaining notes are on the crystal's structure and ground state.", "A distortion to a lower symmetry strains the crystal by up to 0.4%, which is averaged out in the structure that is given."]}, "run_times": {"this_property": ["Our DFT code, r²SCAN single point with density of states (16 atoms, 100 k-points, 567-point k-mesh for the density of states, spin-polarised): 2.6 min on 16 vCPUs (Intel Xeon)."]}}